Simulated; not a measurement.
{"formula": "ScNi3Si2", "space_group": "P6/mmm", "property": "relaxed structure and formation energy", "method": {"name": "r²SCAN", "program": "dft", "known_error": "On magnetic metals in our tests, it missed measured formation enthalpies by 0.08 eV per atom and volumes by 2% on average. Its competing phases and elements may have used any of our builds. Put on one zero, their energies agreed within 0.13 meV per atom in nine of ten, but about one magnetic run in fifty ended in another state."}, "notes": ["A learned potential took the relaxation's first steps, and DFT finished it. No distortion of lower symmetry was looked for, except any that an order of spins or orbitals brings, so the crystal may be unstable against one.", "The hull is built from a list of measured and predicted phases of these elements, in the same method. Most of those were relaxed by a learned potential and then loosely by DFT, which in a few left the potential's cell as it was.", "In our tests the cohesive energies of 22 transition metals missed by 0.4 eV per atom on average, and a compound carries its elements' errors in proportion.", "The states at the Fermi level are averaged over about 0.1 eV.", "The formation energy is relative to hcp Sc (ferromagnetic in r²SCAN, unlike the real metal; the moments lower that metal by about 40 meV per Sc atom), ferromagnetic fcc Ni and diamond Si."], "caution": "Some of these results are doubtful; see the notes after them.", "values": {"formation_energy_eV_per_atom": -0.711, "energy_above_hull_meV_per_atom": 52, "cohesive_energy_eV_per_atom": 5.26, "band_gap_eV": 0.0, "states_at_fermi_level_per_eV_per_atom": 0.58, "unenhanced_sommerfeld_coefficient_mJ_per_K2_per_mol_of_atoms": 1.38, "density_g_per_cm3": 5.97, "volume_Å3_per_atom": 12.86, "magnetic_order": "ferromagnetic", "kind_of_order_is_decided_in_this_method": true, "net_moment_μB_per_formula_unit": 0.74, "dimensions_of_bonding": 3, "is_polar": false, "nearest_neighbours_Å": {"Ni–Si": 2.31, "Sc–Si": 2.86}, "neighbours": {"Sc": "6 Si at 2.86 Å, 12 Ni at 3.07 Å and 2 Sc at 3.62 Å", "Ni": "4 Si at 2.31 Å, 4 Ni at 2.48 Å and 4 Sc at 3.07 Å [icosahedron]", "Si": "6 Ni at 2.31 Å, 3 Si at 2.86 Å and 3 Sc at 2.86 Å"}, "lowest_mixture_of_other_formulas": [{"formula": "Sc6Ni18Si11", "space_group": "Immm", "share_of_atoms": 0.729, "formation_energy_eV_per_atom": -0.768, "structure_is_from": "the Materials Project"}, {"formula": "ScNi2Si2", "space_group": "I4/mmm", "share_of_atoms": 0.156, "formation_energy_eV_per_atom": -0.806, "structure_is_from": "the Materials Project"}, {"formula": "ScNi6Si4", "space_group": "P-6m2", "share_of_atoms": 0.115, "formation_energy_eV_per_atom": -0.673, "structure_is_from": "Alexandria"}], "energy_above_that_mixture_meV_per_atom": 52}, "structure": {"cell": {"a": 4.962, "c": 3.617}, "sites": [["Sc", "1a", 0, 0, 0], ["Ni", "3g", 0.5, 0, 0.5], ["Si", "2c", "1/3", "2/3", 0]], "relaxed_in": "r²SCAN", "before_relaxation": {"source": "a calculated one from the Alexandria database", "space_group": "P6/mmm", "cell": {"a": 5.036, "c": 3.616}, "sites": [["Sc", "1a", 0, 0, 0], ["Ni", "3g", 0.5, 0, 0.5], ["Si", "2c", "1/3", "2/3", 0]]}}, "notes_on_the_results": {"notes": ["Another structure of this formula, one from Alexandria in space group C2/m, lies 46 meV per atom below the crystal. That structure has a formation energy of −0.756 eV per atom and 13.0 Å³ per atom, and is listed with 18 atoms in its primitive cell. On its own mesh of k-points, that structure's gap is zero in r²SCAN.", "DFT often gives a metal weak moments that the real one lacks, so this one's may not be real."]}, "run_times": {"relaxation_and_ground_state": ["The learned potential PET-OMat, first guess at the structure, which DFT may not use (6 atoms): 8 s on 4 vCPUs (AMD EPYC).", "r²SCAN single point, 11 runs: from 4 s (6 atoms, 490 k-points, light settings) to 64 s (12 atoms, 240 k-points, spin-polarised, light settings) on 4 vCPUs (AMD EPYC), summing to 3.4 min.", "r²SCAN relaxation, 2 runs (6 atoms): 7 s (1,400 k-points, 4 steps) and 8 s (640 k-points, spin-polarised, 5 steps) on 16 vCPUs (AMD EPYC).", "r²SCAN relaxation (6 atoms, 640 k-points, 5 steps): 12 s on 4 vCPUs (AMD EPYC).", "r²SCAN single point with band energies (6 atoms, 1,400 k-points, bands at 230 k-points, spin-polarised): 8 s on 16 vCPUs (AMD EPYC).", "Together these used 21 vCPU-minutes."]}}